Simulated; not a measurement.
{"formula": "LaSn2Sb", "space_group": "P4/mmm", "property": "plasma frequency and Fermi velocity", "method": {"name": "r²SCAN+rVV10", "program": "The DFT code and BoltzTraP2 26.3.1", "known_error": "In our tests on 28 metals, its plasma frequencies missed the measured ones by 13% in the median and were mostly too high, most of all in the magnets Fe and FeSn, at 1.7 and 2.6 times the measured."}, "notes": ["BoltzTraP2 interpolated the bands from 1144 irreducible k-points. The sums over the Fermi surface are at 300 K, without spin–orbit coupling. The plasma frequency is Drude's, unscreened. All electrons are taken to have one mean free path λ, which isn't calculated. Correlations that make electrons heavier are left out."], "structure": {"cell": {"a": 4.676, "c": 5.035}, "sites": [["La", "1a", 0, 0, 0], ["Sn", "2e", 0, 0.5, 0.5], ["Sb", "1c", 0.5, 0.5, 0]], "relaxed_in": "r²SCAN+rVV10", "starting_structure": "a calculated one from the Alexandria database"}, "values": {"plasma_frequency_eV": 6.88, "rms_fermi_velocity_1e5_m_per_s": 9.22, "resistivity_times_mean_free_path_1e-16_ohm_m2": 10.3, "lowest_plasma_frequency_eV": 6.08, "highest_plasma_frequency_eV": 8.26, "resistivity_times_mean_free_path_along_best_axis_1e-16_ohm_m2": 7.55, "resistivity_times_mean_free_path_along_worst_axis_1e-16_ohm_m2": 12.5}, "ground_state": {"method": "r²SCAN+rVV10", "program": "dft", "energy_above_hull_meV_per_atom": 118, "magnetic_order": "none"}, "notes_on_the_results": {"notes": ["The plasma frequency is 6.08 eV in the ab plane and 8.26 along c, with a root mean square of 6.88. On their own k-mesh, these sums have 0.59 states per eV and atom at the Fermi level.", "The resistivity times λ is 12.5 × 10⁻¹⁶ Ω m² in the ab plane and 7.55 along c, with a harmonic mean of 10.3."]}, "run_times": {"this_property": ["r²SCAN+rVV10 single point with band energies, 5 runs (4 atoms, 392 k-points): from 8 s (bands at 75 k-points) to 18 s (bands at 320 k-points) on 4 vCPUs (AMD EPYC), summing to 65 s.", "r²SCAN+rVV10 single point with band energies, 2 runs (4 atoms, 392 k-points): 7 s (bands at 448 k-points) and 11 s (bands at 1,144 k-points) on 16 vCPUs (AMD EPYC).", "BoltzTraP2, band interpolation and Boltzmann transport, 4 runs (4 atoms, 4 bands): from 9 s (180 irreducible k-points) to 21 s (1,144 irreducible k-points) on 4 vCPUs (AMD EPYC), summing to 54 s.", "Together these used 13 vCPU-minutes."]}}